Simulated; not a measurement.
{"material": "amorphous Ge₄₉Sb₂₁Te₃₀", "family": "selector and phase-change alloys", "design": {"base": "Ge", "second": "Te", "second_percent": 30, "third": "Sb", "third_percent": 21, "fourth": null, "fourth_percent": 0}, "nominal_atomic_percent": {"Ge": 49.0, "Sb": 21.0, "Te": 30.0}, "method": "One cell of this glass, which learned potentials quenched from the melt and DFT then relaxed. One cell's values scatter about the glass's. The melts were cooled under a load, which was chosen to bring six trial glasses near their measured densities. So fast a quench leaves more disorder than a real glass has, and the composition may really crystallise or unmix. The cells were relaxed in r²SCAN+rVV10 at one k-point, without spin, first by VASP and then more tightly by our DFT code, which moved this cell's atoms by up to 0.63 Å. The density, the neighbours, the spectrum and HSE06's levels are our DFT code's, of the cells as it left them. The moduli, the formation energy and any dielectric constant are VASP's, of the cells as VASP had left them. A cell counts as relaxed if no force is over 0.15 eV/Å. A learned potential proposes how the ions follow a strain or a field, and directions in which it slides are pinned. That can leave one cell's modulus a fifth too high. The moduli are Voigt's averages, an upper bound. Neighbours are counted within 0.4 Å of the sum of their covalent radii but not across four-membered rings, and their means are over the atoms. The mean bond length averages each kind of bond's median. The formation energy is from the elements' crystals and molecules, whose runs had their own cutoff and k-meshes, with no correction. The electrons' responses are plain r²SCAN's. The spectrum is our DFT code's, of independent electrons on a 2×2×2 mesh, with the empty bands raised by HSE06's shift. Tauc's line is fitted where α is 100,000 to 400,000 per cm. The index is at 1550 nm, from that spectrum alone. The index leaves out the defects' absorption, below the Tauc gap or under 0.25 eV in r²SCAN. A nearly gapless cell's index can be a fifth from the others'. In plain r²SCAN this cell's gap is 0.50 eV at Γ, but 0.27 eV on the spectrum's mesh, so a gap at Γ overstates its band gap.", "check_against_measurements": {"summary": "Against measurements on chalcogenide films and glasses, this method's mean error, and its root-mean-square error in a change, were: density 3% low and 4% (32 cases, and 1 with no value); Young's modulus 14% low and 20% (32 cases); index 7% high and 11% (18 cases); dielectric constant κ 4% high and 24% (8 cases, and 2 with no value); Tauc gap 22% low and 29% (27 cases). Over amorphous materials of all sorts, they were 1% high and 2% for 50 bond lengths, and 1% high and 13% for 53 coordination numbers. Between like materials the Tauc gap did no better than predicting no change. There were too few cases to judge dielectric constant κ. No formation energy or thermal conductivity was compared. The check didn't have our DFT code's relaxation, spectra and levels, so the errors with those are untested.", "properties": {"density": {"bar": "met", "least_change_taken_as_resolved": "10%"}, "Young's modulus": {"bar": "missed, with an error in a change of 20%, against a bar of 13% and 44% for predicting no change", "least_change_taken_as_resolved": "22%"}, "refractive index": {"bar": "missed, with an error in a change of 11%, against a bar of 3.5% and 22% for predicting no change", "least_change_taken_as_resolved": "13%"}, "mean bond length": {"bar": "missed, with an error in a change of 2.7% among films, against a bar of 2% and 22% for predicting no change", "least_change_taken_as_resolved": "4%"}, "mean coordination number": {"bar": "missed, with an error in a change of 13% (15% among films), against a bar of 10% and 69% for predicting no change", "least_change_taken_as_resolved": "17%"}}, "failed": {"Tauc gap, between like materials": "an error in a change of 29%, against a bar of 9% and 24% for predicting no change"}}, "atoms_in_the_cell": {"Ge": 51, "Sb": 22, "Te": 31}, "density_g_per_cm3": 5.58, "youngs_modulus_gpa": null, "mean_coordination": 3.192, "mean_bond_length_angstrom": 2.645, "formation_energy_ev_per_atom": 0.114, "refractive_index": 5.014, "tauc_gap_ev": 0.475, "bulk_modulus_gpa": null, "shear_modulus_gpa": null, "hse06_gap_between_levels_at_gamma_ev": 0.724, "failures": ["It gave no response to a field. As VASP had left it, its gap in r²SCAN is under 0.25 eV, which is too narrow for a finite field."], "structure_from_the_learned_potential": {"cubic_cell_side_angstrom": 14.491, "positions_angstrom": {"Ge": [[0.497, 4.356, 12.263], [8.811, 14.051, 11.314], [10.404, 5.328, 5.862], [8.041, 5.764, 6.543], [6.684, 9.213, 9.25], [14.2, 5.412, 6.851], [10.761, 5.834, 3.43], [2.117, 1.347, 4.978], [1.471, 9.749, 3.541], [8.513, 5.481, 2.389], [5.352, 11.936, 11.472], [3.156, 6.454, 5.239], [12.957, 13.59, 11.338], [10.294, 0.099, 4.595], [0.706, 4.556, 2.843], [0.312, 11.763, 0.374], [9.326, 9.92, 2.205], [0.752, 0.308, 11.467], [3.668, 3.59, 10.414], [9.358, 12.429, 13.056], [10.5, 13.799, 2.188], [0.766, 6.086, 4.78], [6.239, 0.543, 5.0], [12.015, 8.511, 13.763], [9.232, 3.152, 1.799], [14.136, 8.14, 4.01], [1.267, 3.72, 10.038], [13.007, 5.987, 12.158], [8.889, 1.766, 12.453], [8.577, 13.259, 0.747], [2.951, 11.221, 10.784], [12.523, 10.947, 14.471], [9.616, 8.714, 0.035], [13.478, 3.053, 6.868], [3.682, 12.945, 2.427], [3.607, 8.62, 4.128], [13.119, 9.033, 6.126], [7.713, 11.785, 2.486], [8.913, 10.058, 12.584], [11.18, 2.832, 12.388], [6.95, 13.116, 9.978], [8.03, 2.318, 8.861], [1.591, 9.879, 1.134], [8.453, 6.505, 0.104], [13.323, 4.648, 1.155], [10.88, 11.209, 9.216], [11.706, 12.932, 13.324], [1.05, 5.842, 8.84], [6.676, 3.933, 7.471], [5.235, 2.836, 5.805], [5.447, 11.089, 2.958]], "Sb": [[7.074, 6.814, 4.237], [12.58, 7.244, 2.011], [3.944, 10.202, 0.009], [3.386, 6.835, 7.902], [6.366, 5.604, 13.054], [9.212, 6.528, 10.778], [4.125, 9.598, 8.466], [0.602, 12.081, 4.59], [10.835, 8.93, 11.103], [2.721, 2.757, 2.774], [3.475, 2.442, 14.048], [7.75, 1.304, 0.332], [6.981, 3.146, 11.332], [3.128, 4.969, 12.718], [5.256, 8.592, 1.991], [5.366, 5.354, 9.308], [0.765, 7.713, 14.294], [8.73, 7.768, 8.205], [4.646, 4.635, 3.928], [0.128, 12.297, 8.033], [6.419, 9.485, 11.895], [4.692, 1.379, 11.557]], "Te": [[11.903, 0.547, 0.356], [10.935, 14.214, 9.661], [8.464, 12.633, 4.819], [1.849, 12.887, 13.059], [5.925, 3.874, 0.683], [5.181, 10.194, 5.532], [7.892, 11.372, 8.298], [5.328, 0.55, 2.469], [8.399, 2.063, 4.384], [0.406, 2.086, 13.588], [11.525, 11.037, 6.531], [6.034, 0.54, 8.491], [0.929, 9.654, 7.295], [11.339, 4.659, 10.308], [10.44, 4.767, 14.165], [14.161, 1.895, 9.082], [3.145, 13.308, 5.124], [14.367, 7.531, 10.401], [2.596, 13.249, 9.027], [9.375, 8.554, 4.454], [0.176, 13.614, 2.238], [5.724, 13.411, 13.59], [2.959, 8.361, 12.585], [12.033, 6.874, 7.409], [2.402, 6.131, 1.515], [2.951, 2.577, 7.11], [11.637, 11.305, 2.497], [13.573, 11.202, 10.445], [11.725, 3.267, 2.921], [10.904, 2.956, 6.841], [14.012, 1.257, 5.018]]}}, "structure_relaxed_by_dft": {"cubic_cell_side_angstrom": 14.545, "positions_angstrom": {"Ge": [[0.53, 4.531, 12.379], [8.855, 14.117, 11.312], [10.534, 5.281, 5.819], [8.147, 5.743, 6.473], [6.828, 9.154, 9.314], [14.321, 5.335, 6.928], [10.984, 5.554, 3.357], [2.175, 1.263, 5.13], [1.49, 9.763, 3.572], [8.649, 5.378, 2.36], [5.607, 11.92, 11.529], [3.132, 6.505, 5.221], [12.944, 13.759, 11.465], [10.251, 14.475, 4.646], [0.748, 4.459, 2.981], [0.138, 11.859, 0.533], [9.287, 9.898, 2.101], [0.593, 0.486, 11.92], [3.768, 3.903, 10.563], [9.303, 12.482, 13.079], [10.493, 13.806, 2.197], [0.734, 6.087, 4.82], [6.249, 0.511, 4.891], [12.117, 8.655, 13.6], [9.27, 2.959, 1.838], [14.206, 8.213, 4.185], [1.356, 3.75, 10.204], [12.991, 6.003, 12.222], [8.945, 1.68, 12.579], [8.596, 13.369, 0.718], [3.581, 10.966, 10.413], [12.48, 11.038, 14.455], [9.768, 8.669, 14.534], [13.575, 2.985, 7.026], [3.558, 13.014, 2.324], [3.669, 8.623, 3.997], [13.198, 8.995, 6.317], [7.658, 11.771, 2.28], [8.993, 10.075, 12.653], [11.229, 2.752, 12.434], [7.036, 13.182, 9.945], [8.033, 2.302, 8.811], [1.301, 9.83, 1.152], [8.722, 6.405, 0.037], [13.495, 4.288, 1.176], [10.947, 11.355, 9.319], [11.635, 13.018, 13.37], [1.05, 5.842, 8.96], [6.731, 3.947, 7.421], [5.286, 2.803, 5.791], [5.351, 11.124, 2.575]], "Sb": [[7.213, 6.831, 4.167], [12.481, 7.65, 2.256], [3.569, 10.187, 14.388], [3.37, 6.847, 7.928], [6.665, 5.717, 12.952], [9.284, 6.576, 10.772], [4.423, 9.586, 8.219], [0.671, 12.039, 4.735], [10.888, 9.014, 11.064], [2.744, 2.684, 2.918], [3.684, 2.986, 14.151], [7.623, 1.272, 0.304], [7.19, 3.169, 11.356], [3.067, 5.448, 12.729], [5.111, 8.576, 1.677], [5.485, 5.454, 9.229], [0.124, 7.517, 0.323], [8.854, 7.755, 8.163], [4.618, 4.624, 4.001], [0.115, 12.269, 8.107], [6.524, 9.443, 11.977], [4.75, 1.7, 11.705]], "Te": [[11.947, 0.504, 0.401], [10.99, 14.402, 9.73], [8.324, 12.581, 4.693], [1.679, 13.123, 13.408], [5.866, 4.475, 0.749], [5.397, 10.293, 5.096], [7.895, 11.373, 8.291], [5.245, 0.564, 2.371], [8.441, 2.05, 4.393], [0.315, 2.428, 13.939], [11.624, 11.023, 6.634], [6.095, 0.467, 8.388], [0.939, 9.617, 7.517], [11.305, 4.61, 10.371], [10.717, 4.67, 14.245], [14.401, 1.829, 9.199], [3.244, 13.3, 5.109], [14.237, 7.533, 10.388], [2.563, 13.091, 9.25], [9.465, 8.598, 4.394], [14.442, 13.573, 2.526], [5.483, 13.412, 13.615], [2.363, 9.201, 12.0], [12.139, 6.757, 7.479], [2.338, 6.151, 1.62], [3.076, 2.506, 7.225], [11.552, 11.274, 2.421], [13.581, 11.351, 10.564], [11.852, 3.035, 2.956], [10.977, 2.913, 6.869], [14.111, 1.157, 5.204]]}}, "structure_as_vasp_had_left_it": {"cubic_cell_side_angstrom": 14.538, "positions_angstrom": {"Ge": [[0.43, 4.432, 12.344], [8.877, 14.109, 11.359], [10.44, 5.327, 5.877], [8.069, 5.773, 6.526], [6.757, 9.203, 9.266], [14.259, 5.365, 6.881], [10.82, 5.735, 3.441], [2.13, 1.333, 5.059], [1.466, 9.776, 3.603], [8.525, 5.4, 2.407], [5.513, 12.012, 11.493], [3.135, 6.53, 5.331], [13.012, 13.713, 11.454], [10.266, 14.475, 4.694], [0.766, 4.655, 2.94], [0.252, 11.858, 0.43], [9.336, 9.889, 2.158], [0.728, 0.392, 11.659], [3.695, 3.769, 10.49], [9.352, 12.467, 13.114], [10.563, 13.764, 2.254], [0.765, 6.177, 4.853], [6.238, 0.517, 4.85], [12.065, 8.535, 13.711], [9.325, 3.032, 1.876], [14.145, 8.191, 4.055], [1.281, 3.748, 10.142], [12.936, 6.006, 12.188], [8.898, 1.689, 12.605], [8.658, 13.334, 0.773], [3.261, 11.166, 10.679], [12.557, 10.957, 14.471], [9.661, 8.666, 0.016], [13.531, 3.006, 6.949], [3.619, 12.984, 2.283], [3.636, 8.657, 4.15], [13.131, 9.02, 6.199], [7.699, 11.753, 2.352], [8.951, 10.089, 12.653], [11.178, 2.802, 12.446], [7.061, 13.2, 9.961], [8.066, 2.392, 8.852], [1.563, 9.989, 1.195], [8.559, 6.421, 0.09], [13.461, 4.696, 1.227], [10.964, 11.338, 9.34], [11.711, 12.97, 13.387], [1.029, 5.82, 8.892], [6.692, 3.956, 7.435], [5.283, 2.819, 5.764], [5.396, 11.092, 2.745]], "Sb": [[7.117, 6.861, 4.237], [12.599, 7.286, 2.046], [3.878, 10.064, 14.458], [3.376, 6.837, 7.991], [6.472, 5.645, 13.021], [9.178, 6.606, 10.815], [4.238, 9.63, 8.429], [0.646, 12.121, 4.643], [10.855, 8.99, 11.097], [2.703, 2.808, 2.872], [3.546, 2.615, 14.083], [7.7, 1.263, 0.412], [7.055, 3.091, 11.389], [3.043, 5.186, 12.763], [5.176, 8.48, 1.912], [5.453, 5.399, 9.296], [0.591, 7.787, 0.01], [8.797, 7.769, 8.193], [4.61, 4.701, 4.021], [0.175, 12.264, 8.028], [6.458, 9.516, 11.919], [4.643, 1.494, 11.564]], "Te": [[11.947, 0.509, 0.418], [11.031, 14.44, 9.788], [8.313, 12.599, 4.757], [1.814, 13.017, 13.216], [5.822, 4.149, 0.71], [5.304, 10.303, 5.366], [7.96, 11.38, 8.334], [5.222, 0.608, 2.335], [8.45, 2.04, 4.407], [0.304, 2.172, 13.673], [11.601, 11.067, 6.634], [6.3, 0.456, 8.262], [0.925, 9.583, 7.349], [11.202, 4.64, 10.349], [10.609, 4.739, 14.229], [14.466, 1.779, 9.041], [3.224, 13.371, 5.036], [14.284, 7.52, 10.379], [2.731, 13.09, 8.944], [9.416, 8.601, 4.461], [0.046, 13.655, 2.35], [5.588, 13.476, 13.611], [2.329, 8.708, 12.363], [12.103, 6.822, 7.474], [2.463, 6.214, 1.51], [3.07, 2.504, 7.187], [11.654, 11.222, 2.461], [13.664, 11.309, 10.497], [11.875, 3.258, 2.983], [10.932, 2.938, 6.87], [14.06, 1.167, 5.113]]}}, "notes_on_the_results": {"why_null": "Values of youngs_modulus_gpa, bulk_modulus_gpa and shear_modulus_gpa that aren't known to be sound are left out."}, "run_times": ["melt and quench on a learned NEP in LAMMPS, and an anneal on PET-MAD-S 1.6, 6 runs (96 to 104 atoms): 776 to 1,447 s each on 4 vCPUs (AMD EPYC, Intel Xeon).", "r²SCAN+rVV10 relaxation in our DFT code, 6 runs (96 to 104 atoms): 54 to 113 s each on 8 vCPUs (AMD EPYC).", "r²SCAN optical spectrum and HSE06 levels in our DFT code, 6 runs (96 to 104 atoms): 118 to 182 s each on 16 vCPUs (AMD EPYC)."]}